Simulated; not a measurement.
{"formula": "CrTaO4", "space_group": "P2_1/c", "property": "effective masses", "method": {"name": "r²SCAN+U without spin–orbit coupling or phonons, as the bare bands' conductivity masses, averaged over each edge's carriers at 300 K", "program": "The DFT code and BoltzTraP2 26.3.1"}, "notes": ["A carrier's mass is the harmonic mean over directions.", "The distance to the next band is the least at one k-point, among the states within 0.1 eV of the edge.", "The moments are held in their order, which a real crystal may have lost at 300 K. Another order, even of nearly the same energy, can halve or double a heavy mass.", "These masses can depend strongly on the U, and with the same U two codes differed by a quarter in one of our tests. Real carriers in such a crystal may hop as small polarons, which are left out.", "The remaining notes are on the crystal's structure and ground state.", "In our tests on oxides, the gap in r²SCAN with a U missed measured ones by 0.5 eV on average, and was about as often too wide as too narrow.", "r²SCAN+U can choose the wrong magnetic order, or give one to a crystal that really has none."], "caution": "Some of these results are doubtful; see the notes after them.", "structure": {"cell": {"a": 5.535, "b": 4.677, "c": 5.561, "beta": 114.28}, "sites": [["Cr", "2a", 0, 0, 0], ["Ta", "2d", 0.5, 0, 0.5], ["O", "4e", 0.1574, 0.1951, 0.3551], ["O", "4e", 0.3509, 0.6952, 0.6539]], "relaxed_in": "r²SCAN+U (U = 1 eV on Cr)", "starting_structure": "a calculated one from the Alexandria database"}, "values": {"electron_mass_mₑ": 0.85, "electron_masses_by_direction_mₑ": {"at 4° from c": 0.45, "along b": 0.89, "at 4° from the normal to the bc plane": 6.0}, "electron_density_of_states_mass_mₑ": 1.2, "effective_density_of_conduction_states_at_300_K_per_cm3": 3.4e+19, "distance_to_the_next_conduction_band_of_its_spin_eV": 0.0, "hole_mass_mₑ": 5.0, "hole_masses_by_direction_mₑ": {"at 12° from [10−1]": 4.2, "along b": 5.5, "at 12° from [101]": 5.6}, "hole_density_of_states_mass_mₑ": 4.9, "effective_density_of_valence_states_at_300_K_per_cm3": 2.7e+20, "distance_to_the_next_valence_band_of_its_spin_eV": 0.18}, "ground_state": {"method": "r²SCAN+U", "program": "dft", "energy_above_hull_meV_per_atom": 13, "magnetic_order": "antiferromagnetic"}, "notes_on_the_results": {"notes": ["The magnetic cell is twice as large as the crystal's primitive cell. That folds the bands, so the next band can be the same one, brought from another wavevector.", "The remaining notes are on the crystal's structure and ground state.", "The crystal lies 13 meV per atom above another structure of this formula, one from the Materials Project in space group I4_1md."], "on_the_method": {"known_error": "We have no test on magnets or on bands as narrow as its holes', whose masses depend strongly on the functional and the U, and whose real carriers often hop as small polarons."}}, "run_times": {"this_property": ["r²SCAN+U single point with band energies, 6 runs (24 atoms, 144 k-points, spin-polarised): from 18 s (bands at 5 k-points) to 96 s (bands at 320 k-points) on 16 vCPUs (AMD EPYC), summing to 5.4 min.", "BoltzTraP2, band interpolation and Boltzmann transport (24 atoms, 10 bands, 582 irreducible k-points): 26 s on 4 vCPUs (Intel Xeon).", "Together these used 88 vCPU-minutes."]}}